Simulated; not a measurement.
{"formula": "ThS2", "space_group": "Pnma", "property": "dielectric response", "method": {"name": "r²SCAN perturbation theory, at 0 K", "program": "dft", "known_error": "In our tests against measurements, in r²SCAN, electronic permittivities of main-group and closed-shell compounds were typically 4% too high (65 crystals), and static ones from 20 to 40 were 16% off (20, mostly measured at room temperature)."}, "notes": ["In our tests on crystals that have gaps under 1.5 eV and no Pb or Bi, the electronic permittivity was up to 40% off.", "The indices and the reflectance, at normal incidence, hold well below the gap and above the vibrations, and the polarisability is by Clausius and Mossotti's relation. A single permittivity is a mean over directions, and the single index and the reflectance follow from the mean electronic permittivity. The principal indices are listed lowest first, and the birefringence is their spread.", "Tensors have x along a and y in the plane of a and b, and a Born tensor is that of the atom at its site's listed position, with a row for each direction of the field. An element's sites are numbered in the structure's order.", "The listed frequencies are harmonic, at Γ and transverse, with each degenerate set given once. Stability away from Γ wasn't calculated.", "The values leave out spin–orbit coupling.", "The remaining notes are on the crystal's structure and ground state.", "A real form can lie above another if it is made at high pressure or temperature. DFT can also misrank two forms, as r²SCAN puts rutile above anatase, and hcp Co above bcc.", "The gap in r²SCAN is typically 20 to 30% too narrow, by our tests."], "caution": "Some of these results are doubtful; see the notes after them.", "structure": {"cell": {"a": 7.287, "b": 4.31, "c": 8.648}, "sites": [["Th", "4c", 0.2499, 0.25, 0.1163], ["S", "4c", 0.3605, 0.25, 0.4287], ["S", "4c", 0.4729, 0.25, 0.8354]], "relaxed_in": "r²SCAN", "starting_structure": "a measured one from the Crystallography Open Database"}, "values": {"static_permittivity": 27.4, "electronic_permittivity": 8.4, "ionic_permittivity": 19.0, "refractive_index": 2.9, "principal_refractive_indices": [2.889, 2.896, 2.909], "birefringence": 0.02, "reflectance_below_the_gap": 0.237, "electronic_polarisability_Å3_per_formula_unit": 11.5, "static_permittivity_tensor": [[29.1, 0, 0], [0, 29.2, 0], [0, 0, 23.9]], "electronic_permittivity_tensor": [[8.35, 0, 0], [0, 8.46, 0], [0, 0, 8.39]], "born_charges_e": [{"site": "Th", "mean": 5.72, "tensor": [[5.59, 0, 0.14], [0, 5.81, 0], [0.29, 0, 5.76]]}, {"site": "S1", "mean": -2.79, "tensor": [[-2.55, 0, 0.25], [0, -2.6, 0], [0.26, 0, -3.23]]}, {"site": "S2", "mean": -2.93, "tensor": [[-3.04, 0, -0.05], [0, -3.21, 0], [-0.16, 0, -2.54]]}], "infrared_active_frequencies_cm-1": [75, 92, 147, 164, 173, 202, 210, 252, 258, 290, 303, 334], "permittivity_that_each_adds": [1.22, 3.14, 6.62, 2.14, 2.76, 0.94, 1.38, 0.06, 0.31, 0.21, 0.22, 0.01], "other_optical_frequencies_cm-1": [44, 60, 63, 64, 92, 114, 143, 167, 182, 187, 196, 199, 213, 239, 251, 266, 278, 286, 287, 292, 320], "highest_polar_longitudinal_frequency_cm-1": 343}, "ground_state": {"method": "r²SCAN", "program": "dft", "energy_above_hull_meV_per_atom": 13, "magnetic_order": "none"}, "notes_on_the_results": {"notes": ["The k-mesh may be coarse for the vibrations. It wasn't refined further, since a small error in their forces would change the static permittivity by under 4%.", "The least direct gap is only 1.42 eV in r²SCAN, whose gaps are usually too narrow, so the electronic permittivity and the figures that grow with it may be too large. In our tests r²SCAN's ε∞ was 7% above measurement in GaAs, but 29% in Cu₂O, whose band edge has d states.", "Of the 19.0 that the ions add to the mean permittivity, 6.62 comes from the vibration at 147 cm⁻¹ (kinetic energy 83% S and 17% Th), 3.14 from that at 92 cm⁻¹ (68% Th and 32% S) and 2.76 from that at 173 cm⁻¹ (57% S and 43% Th). The lowest vibration that adds 0.1 or more is at 75 cm⁻¹ (79% Th and 21% S), and adds 1.22. The polar vibrations' mean frequency, weighted by what each adds and taken over inverse squares, is 129 cm⁻¹.", "The lowest optical vibration's kinetic energy is 90% Th and 10% S, and the highest one's 98% S.", "The structure's symmetry forbids piezoelectricity.", "The remaining notes are on the crystal's structure and ground state.", "The crystal lies 13 meV per atom above another structure of this formula, one from Alexandria in space group Fm-3m."]}, "run_times": {"this_property": ["r²SCAN DFPT Γ-point phonons, permittivity and Born charges with their ground state (12 atoms, 90 k-points, further k-points of its own for the field's response): 65 s on 16 vCPUs (AMD EPYC)."]}}